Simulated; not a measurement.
{"formula": "Hf2Ni2Sn", "space_group": "P4_2/mnm", "property": "plasma frequency and Fermi velocity", "method": {"name": "r²SCAN", "program": "The DFT code and BoltzTraP2 26.3.1", "known_error": "In our tests on 28 metals, its plasma frequencies missed the measured ones by 13% in the median and were mostly too high, most of all in the magnets Fe and FeSn, at 1.7 and 2.6 times the measured."}, "notes": ["BoltzTraP2 interpolated the bands from 1045 irreducible k-points. The sums over the Fermi surface are at 300 K, without spin–orbit coupling. The plasma frequency is Drude's, unscreened. All electrons are taken to have one mean free path λ, which isn't calculated. Correlations that make electrons heavier are left out."], "values": {"plasma_frequency_eV": 2.4, "rms_fermi_velocity_1e5_m_per_s": 2.88, "resistivity_times_mean_free_path_1e-16_ohm_m2": 27.8, "lowest_plasma_frequency_eV": 2.17, "highest_plasma_frequency_eV": 2.81, "resistivity_times_mean_free_path_along_best_axis_1e-16_ohm_m2": 20.1, "resistivity_times_mean_free_path_along_worst_axis_1e-16_ohm_m2": 34.4}, "structure": {"cell": {"a": 7.017, "c": 6.745}, "sites": [["Hf", "4f", 0.1524, 0.1524, 0], ["Hf", "4g", 0.3194, 0.6806, 0], ["Ni", "8j", 0.3734, 0.3734, 0.2145], ["Sn", "4d", 0, 0.5, 0.25]], "relaxed_in": "r²SCAN", "starting_structure": "a calculated one from the Materials Project"}, "ground_state": {"method": "r²SCAN", "program": "dft", "energy_above_hull_meV_per_atom": 30, "magnetic_order": "none"}, "notes_on_the_results": {"notes": ["The plasma frequency is 2.17 eV in the ab plane and 2.81 along c, with a root mean square of 2.40. On their own k-mesh, these sums have 0.44 states per eV and atom at the Fermi level.", "The resistivity times λ is 34.4 × 10⁻¹⁶ Ω m² in the ab plane and 20.1 along c, with a harmonic mean of 27.8."]}, "run_times": {"this_property": ["r²SCAN single point with band energies, 10 runs (20 atoms, 128 k-points): from 20 s (bands at 36 k-points) to 1.8 min (bands at 522 k-points) on 16 vCPUs (AMD EPYC), summing to 11 min.", "BoltzTraP2, band interpolation and Boltzmann transport, 5 runs (20 atoms, 9 bands): from 3 s (36 irreducible k-points) to 11 s (1,045 irreducible k-points) on 4 vCPUs (AMD EPYC), summing to 24 s.", "Together these used 3.1 vCPU-hours."]}}